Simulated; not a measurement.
{"formula": "Cu2ZnGeSe4", "space_group": "I-4", "property": "the gap and the moments in HISS, a hybrid with two range separations", "method": {"name": "a middle-range hybrid, starting from the crystal as relaxed in r²SCAN", "program": "dft", "run_in": "HISS", "in_general": "HISS has exact exchange only at middle range (Lucero et al., 2012). Spin–orbit coupling and zero-point motion are left out. Allowing for those, in our tests it usually beat HSE06 in main-group semiconductors above 1.5 eV (tetrahedral ones mostly within 0.3), copper and silver halides, and wide-gap ionic crystals, though there it stays too narrow. Narrower gaps were too wide, and transition-metal oxides' by up to 3 eV. The DFT code gives the levels and the moments, and our own scripts find the band edges among them.", "caveats": ["The authors of HISS fitted its three parameters partly to the band gaps of a small set of solids, and this crystal may have been among them."]}, "notes": ["The DFT code calculated the crystal as relaxed in r²SCAN, with no atom moved, in HISS, which has exact exchange only at middle range, on PBE: at most 36%, where two electrons are 0.8 Å apart, and none where they meet or are far apart."], "structure": {"cell": {"a": 5.599, "c": 11.109}, "sites": [["Cu", "2a", 0, 0, 0], ["Cu", "2c", 0, 0.5, 0.25], ["Zn", "2b", 0, 0, 0.5], ["Ge", "2d", 0, 0.5, 0.75], ["Se", "8g", 0.2462, 0.2452, 0.1256]], "relaxed_in": "r²SCAN", "starting_structure": "a calculated one from the Open Quantum Materials Database"}, "values": {"band_gap_by_HISS_in_eV": 1.48, "excess_of_the_least_direct_gap_over_the_band_gap_by_HISS_in_eV": 0}, "notes_on_the_results": {"notes": ["Band gap (HISS): 1.48 eV, direct, at Γ. r²SCAN's own gap is 0.31 eV, and direct."]}, "run_times": {"this_calculation": ["HISS single point with band energies (8 atoms, 5×5×5 k-mesh, bands at 1 k-point): 88 s on 16 vCPUs (AMD EPYC)."]}}